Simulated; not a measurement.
{"formula": "CuHg2BS4", "space_group": "I-4", "property": "point defect", "of": {"defect": "F on S's site"}, "method": {"name": "HSE06 supercell at one k-point, with the atoms held where r²SCAN left them after a search in PBEsol, and corrected for its size", "program": "VASP 6.6.1, with our DFT code for the band gap and the permittivities, our DFT code for the step to the valence-band top, and pydefect 0.10.1 for the correction", "known_error": "Twenty donors' levels were 0.13 eV from measured ones on average, but the eight deeper than 0.1 eV were 0.3 off and the worst 1.2. Any check of this hybrid's levels against measurement, here or in the notes, used r²SCAN's step from the supercell's highest filled level to the valence-band top. None was repeated with the hybrid's own step, which is used here. That step is calculated in our DFT code, and is taken to be the same in VASP."}, "notes": ["Only the nearest neighbours are listed, so longer bonds may be left out.", "The remaining notes are on the crystal's structure and ground state.", "r²SCAN puts Cu's and Ag's filled d levels too high, so such a compound's gap is typically 0.6 to 1.1 eV too narrow, and can close."], "caution": "Some of these results are doubtful; see the notes after them.", "structure": {"cell": {"a": 5.493, "c": 10.195}, "sites": [["Cu", "2a", 0, 0, 0], ["Hg", "2b", 0, 0, 0.5], ["Hg", "2c", 0, 0.5, 0.25], ["B", "2d", 0, 0.5, 0.75], ["S", "8g", 0.1786, 0.2794, 0.8638]], "relaxed_in": "r²SCAN", "starting_structure": "a calculated one from the Alexandria database"}, "values": {"host_band_gap_eV": 1.25, "stable_charges": [1, -1], "transition_levels": [{"charges": "+1/-1", "above_valence_band_eV": 0.93, "below_conduction_band_eV": 0.32}]}, "ground_state": {"method": "r²SCAN", "program": "our DFT code", "energy_above_hull_meV_per_atom": 34, "magnetic_order": "none"}, "notes_on_the_results": {"notes": ["Charges from +1 to −1 were calculated, in a supercell of 48 atoms whose images lie 10.1 Å apart. There, at one mean-value k-point, away from Γ, VASP relaxed eleven defect structures with PBEsol, and then, with r²SCAN, the best at each charge that the defect held. A relaxation stops, often at its first step in the second functional, once it is predicted to gain under 4 meV more in the first or 8 meV in the second, and that gain is counted. One that runs out of steps may have up to 50 meV left. The size correction (after Kumagai and Oba) uses a static permittivity of 17.2 to 19.8 by axis, from our DFT code's perturbation theory with r²SCAN. That functional gives this crystal a direct gap of only 0.44 eV, so the permittivity is a rough one, from a coarse k-mesh that avoids the points of high symmetry.", "VASP then ran HSE06 on three of the defect's structures and on the perfect cell, with the atoms held. Those are the states that were stable in r²SCAN or might become so, and the hybrid hasn't tested any other charge. The valence-band top is the perfect cell's highest level, moved by HSE06's own step from its k-point to the true top, and the gap of 1.3 eV is HSE06's by our DFT code. These values leave out spin–orbit coupling, which hardly changes the ground state's gap. The step from the perfect cell's highest filled level to the valence-band top is 0.20 eV, by two HSE06 runs in our DFT code on r²SCAN's structures: the perfect supercell at its one k-point, and the crystal's own cell on a k-mesh. Having only one k-point shifts that level, usually downwards through the exact exchange, and counting the step from it cancels that error.", "As the Fermi level rises through the gap, the defect's charge goes from +1 to −1. (+1/−1) lies 0.93 eV above the valence-band top and 0.32 eV below the conduction-band bottom. It takes more than one electron at once (negative U), and there the charge 0 lies 0.32 eV higher by a hydrogen-like estimate.", "Counting from the valence-band top, the study from r²SCAN's energies, in the same gap, has (+1/−1) at 0.83 eV.", "At a charge of +1, it has 1 B at 1.39 Å, where S had 1 B at 1.94 Å, 1 Cu at 2.29 Å and 2 Hg at 2.55 to 2.61 Å (of which 1 Cu is now 3.30 Å away and 2 Hg are now 3.16 to 3.22 Å away), and lies 0.6 Å off the site. At a charge of −1, it has 1 B at 1.39 Å and 1 Hg at 2.66 Å, where S had 1 B at 1.94 Å, 1 Cu at 2.29 Å and 2 Hg at 2.55 to 2.61 Å (of which 1 Cu is now 3.09 Å away and 1 Hg is now 2.83 Å away), and lies 0.9 Å off the site, and one Hg atom has moved 0.8 Å towards the defect's site."]}, "run_times": {"this_property": ["Our DFT code, HSE06 single point with band energies (8 atoms, 5×5×5 k-mesh, bands at 2 k-points): 1.9 min on 16 vCPUs (Intel Xeon).", "Our DFT code, r²SCAN single point with band energies (8 atoms, 128 k-points, bands at 4 k-points): 4 s on 4 vCPUs (AMD EPYC 9R45).", "Our DFT code, r²SCAN DFPT permittivity and Born charges with their ground state (8 atoms, 4×4×4 k-mesh): 3.5 min on 4 vCPUs (AMD EPYC 9R14).", "Our DFT code, r²SCAN DFPT Γ-point phonons with their ground state (8 atoms, 4×4×4 k-mesh): 15 min on 4 vCPUs (AMD EPYC 9R45).", "pydefect, finite-size charge corrections, 12 runs: 2 s each on 4 vCPUs (Intel Xeon), summing to 24 s.", "Our DFT code, HSE06 single point of the perfect supercell for the step to the valence-band top (48 atoms, 1 k-point): 10 s on 16 vCPUs (Intel Xeon).", "Our DFT code, HSE06 single point with band edges for the step to the valence-band top (8 atoms, 125 k-points): 21 s on 16 vCPUs (Intel Xeon).", "Its runs, timed or not, include those on the perfect crystal, and the semilocal search for the defect's structures."]}}